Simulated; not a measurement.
{"formula": "Lu5In3", "space_group": "P6_3/mcm", "property": "relaxed structure and ground state", "method": {"name": "r²SCAN", "program": "VASP 6.6.1", "in_general": "The crystal is relaxed with density functional theory in VASP, a plane-wave PAW code, using r²SCAN, a meta-GGA functional, with spin. DFT starts from a learned potential's guess (PET-MAD or PET-OMat) where that lies near the starting structure, and from the starting structure too where the guess goes far. A few collinear magnetic orders are tried wherever a moment survives, and the relaxation keeps the starting symmetry unless such an order lowers it. All this is at 0 K, for perfectly ordered crystals, without zero-point energy, spin–orbit coupling, a Hubbard U or long-range dispersion forces. VASP gives the energies, forces and stresses, and our own optimiser moves the atoms and the cell, with the stress corrected for the finite cutoff."}, "structure": {"cell": {"a": 8.846, "c": 6.387}, "sites": [["Lu", "4d", "1/3", "2/3", 0], ["Lu", "6g", 0.2368, 0, 0.25], ["In", "6g", 0.5994, 0, 0.25]], "relaxed_in": "r²SCAN", "starting_structure": "a calculated one from the Materials Project", "before_relaxation": {"space_group": "P6_3/mcm", "cell": {"a": 8.863, "c": 6.501}, "sites": [["Lu", "4d", "1/3", "2/3", 0], ["Lu", "6g", 0.2491, 0, 0.25], ["In", "6g", 0.6073, 0, 0.25]]}}, "values": {"volume_Å3_per_atom": 27.05, "density_g_per_cm3": 9.36, "formation_energy_eV_per_atom": -0.45, "cohesive_energy_eV_per_atom": 4.04, "band_gap_eV": 0.0, "magnetic_order": "none"}, "notes_on_the_results": {"notes": ["Relaxed Lu₅In₃: space group P6_3/mcm, 16 atoms in the primitive cell, 27.05 Å³ per atom, 9.36 g/cm³", "Neighbours: Lu1 has 6 In at 3.14 Å and 8 Lu (2 at 3.19 and 6 at 3.81 Å). Lu2 has 5 In (2 at 3.09, 1 at 3.21 and 2 at 3.51 Å) and 10 Lu (2 at 3.63, 4 at 3.81 and 4 at 3.82 Å). In has 9 Lu at 3.09 to 3.51 Å and 2 In at 3.65 Å.", "Formation energy: −0.450 eV per atom, from hcp Lu (space group P6_3/mmc, ferromagnetic in r²SCAN, unlike the real metal; the moments lower it by about 25 meV per atom) and tetragonal In (space group I4/mmm).", "Cohesive energy: 4.04 eV per atom, from free atoms. The elements' own are Lu 4.31, In 2.40. These all leave out spin–orbit coupling, which usually lowers a free atom's energy more than a bound one's, and so would probably lower the crystal's cohesive energy.", "Magnetism: no moments. No lower state came from starting with parallel or opposed spins. The first, coarse run had moments, which died in the relaxation.", "Band gap (r²SCAN): none, so it is a metal. The density of states at the Fermi level, averaged over about 0.1 eV, is 1.02 per eV per atom."]}, "run_times": {"this_calculation": ["VASP, r²SCAN single point, 3 runs (16 atoms, light settings): from 12 min (12 k-points, spin-polarised) to 19 min (96 k-points) on 4 vCPUs, summing to 47 min.", "VASP, r²SCAN single point, 8 runs: from 9.8 min (16 atoms, 80 k-points, spin-polarised, light settings) to 5.3 h (32 atoms, 48 k-points, spin-polarised, light settings) on 16 vCPUs, summing to 8.1 h.", "The learned potential PET-OMat, finite-difference Hessian to precondition DFT's relaxation, 2 runs (16 atoms): 8 to 12 s each on 4 vCPUs (Intel Xeon).", "VASP, r²SCAN relaxation, 2 runs (16 atoms, 80 k-points, spin-polarised): 2.3 h (4 steps) and 2.6 h (6 steps) on 16 vCPUs (AMD EPYC).", "VASP, r²SCAN single point with band energies (16 atoms, 150 k-points, bands at 47 k-points): 50 min on 16 vCPUs (Intel Xeon).", "Together these used 224 vCPU-hours."]}}